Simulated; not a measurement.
{"property": "binding of a point defect to a dislocation", "host": "SiC", "host_structure": "4H", "dislocation": "threading edge (a-type) dislocation", "burgers_vector": "1/3⟨11-20⟩, 3.08 Å long", "line": "[0001]", "glide_plane": "{1-100}", "form": "a bonding from a further search", "defect": "interstitial Si", "series": ["Interstitials at the threading edge (a-type) dislocation in 4H-SiC, by defect", "Interstitial Si at the dislocations of 4H-SiC, by dislocation"], "definition": "The defect's energy in the perfect crystal less that at its best place found at the core, each over the same cell without it, so that a positive value means attraction. The defect is defined by the atoms added and removed, and may take any shape. The main value has the Fermi level at the middle of each method's own gap, and on each side the charge that HSE06 makes stable there, among those found. The cores' own bands keep their filling.", "cell": "A periodic cell of 480 atoms, 10.1 Å long along the line, has two straight dislocations of opposite sign. Each lies 14 Å from the nearest other, and the cell was strained to cancel its mean stress, except along the line. One dislocation takes the defect.", "method": "Plane-wave PAW DFT in our DFT code, at 0 K, with no vibrations or spin–orbit coupling. Every run has a cutoff of 330 eV (the middle of its fade, and below the program's default for many elements) and Gaussian smearing of 0.01 eV. r²SCAN relaxed the structures, at its own lattice. The values in HSE06 and a dielectric-dependent r²SCAN hybrid (15.1% exact exchange, which is 1/ε∞ in r²SCAN) are single points on those. Each supercell's energy follows our DFT code's search for lower electronic states, magnetic ones included. The reference is a perfect supercell of 480 atoms with the same length along the line. Forces are under 0.02 eV/Å, at the k-point (¼, ¼, ¼). Charged cells have Kumagai and Oba's correction, with r²SCAN's static permittivity (a mean of 10.0), and the two cells are aligned by the potential at the atoms farthest from the cores. A charge counts only where our own test finds its carriers bound to the defect, and not spread through the cell or along a core. A carrier that only a hybrid's own relaxation would trap is missed.", "search": "At the core the learned potential PET-MAD made 96 relaxations, from unlike hollows and other places and from random leaps. At each charge of the main search another learned potential relaxed 76 starts. In 120 more in all, the interstitial had changed places with a near atom. DFT relaxed 12 structures: the lowest of those, and at other charges its own lowest and some with a bond opened. The perfect crystal was searched likewise, with 29 in DFT.", "known_errors": "This kind of calculation missed its small check against measurements. In Si, r²SCAN binds neutral O 44% and neutral B 90% more strongly than measured, and neutral Au 53% more weakly, though measurements average over sites. A weaker check of sites, mostly against images of nitride alloys, passed with 9 of 10: in eight cases in GaN, AlN and diamond (four from one experiment) r²SCAN puts the solute on the observed side of the core, as its size alone would, and in GaN it picks the dislocation that gathers more Al, but not the one that gathers more Mg. Binding energies in other hosts, and the charge levels, are unchecked. In 15 repeats, a cell with 1.8 times the atoms changed r²SCAN's binding by 0.025 eV (3%) on average, and by up to 0.08 eV (20%) for a charged dopant in GaAs. In 5, a longer line changed it by 0.016 eV (1%) on average. In 29 random cases, two searches from different seeds, one twice as wide and neither with exchanges of atoms, gave main values within 0.05 eV in 25. For a vacancy and an interstitial in SiC they differed by 0.6 and 0.7 eV (19 and 66%). In 6 cases the energy at some charge differed by over 0.1 eV, so the other charges and the levels are less sure. On 67 bindings in 14 semiconductors, r²SCAN in VASP differed by 0.024 eV (2%) on average, and at most by 0.18 eV (43%), for Cu in InP. That leaves out five in which VASP ended in another spin state, and those in which it gave no value. In 58 tests of r²SCAN, PBEsol and RPBE on small cells, these settings gave forces within 0.5% of those at 600 eV with the default cores.", "doubts": ["Some of these results are doubtful; see the notes after them."], "charge": {"at_the_core": 0, "in_the_perfect_crystal": 2}, "binding_energy_eV": {"r²SCAN": 10.68, "HSE06": 10.55, "dielectric-dependent r²SCAN hybrid": 10.84}, "agreement": "All find attraction. They span 0.29 eV, or 3% of their mean size.", "by_charge": {"+3": {"r²SCAN at the core": "not calculated", "r²SCAN in the perfect crystal": "a central Si with 3 C at 1.83 Å, 1.0 μB"}, "+2": {"r²SCAN at the core": "a central Si with 2 C + 1 Si at 1.80–2.24 Å, 0.0 μB", "r²SCAN in the perfect crystal": "a central Si with 3 C + 3 Si at 1.85–2.31 Å, 0.0 μB", "binding_eV": {"r²SCAN": 9.24, "HSE06": 9.15}}, "+1": {"r²SCAN at the core": "a central Si with 2 C at 1.79–1.81 Å, 1.0 μB", "r²SCAN in the perfect crystal": "a central C with 1 C + 3 Si at 1.44–1.92 Å, 1.0 μB", "binding_eV": {"r²SCAN": 11.22}}, "0": {"r²SCAN at the core": "a central Si with 2 C at 1.78–1.79 Å, 0.0 μB", "r²SCAN in the perfect crystal": "a central C with 1 C + 3 Si at 1.48–1.85 Å, 0.0 μB", "binding_eV": {"r²SCAN": 11.68, "HSE06": 11.75}}, "−1": {"r²SCAN at the core": "not calculated", "r²SCAN in the perfect crystal": "a central C with 1 C + 3 Si at 1.48–1.94 Å, 1.0 μB, and metastable, as freeing carriers to a band gains 0.23 eV"}, "−2": {"r²SCAN at the core": "changes the other dislocation's bonds, probably by passing carriers to it", "r²SCAN in the perfect crystal": "2 Si + 1 C at 0.93–2.08 Å from the defect's middle, 0.0 μB, and metastable, as freeing carriers to a band gains 0.34 eV"}}, "charge_levels": {"about": "Transitions between the charges that count, in eV above the perfect crystal's valence edge, so with no shallow, hydrogen-like ones. HSE06 has only the charges that r²SCAN makes stable in or near its gap, at the core or in the crystal. The core's are given only within the window in which the clean core stays neutral, as judged by the clean array's bands and by opening or forming a bond to trap two carriers, with like trials of one. Here it's narrowed by a deeper trap, which separate runs found by relaxing a guest's charged form without the guest.", "r²SCAN": {"crystal's_gap": 2.61, "in_the_perfect_crystal": {"+3/+2": 0.54, "+2/0": 1.8}, "window": [0.69, 1.22], "at_the_core": {"+1/0": 1.03}, "binding_eV_with_the_Fermi_level_at_the_window's_ends": [9.79, 10.51]}, "HSE06": {"crystal's_gap": 3.14, "in_the_perfect_crystal": {"+3/+2": 0.87, "+2/0": 2.17}, "window": [0.97, 1.71], "at_the_core": {"+1/0": 1.36}, "binding_eV_with_the_Fermi_level_at_the_window's_ends": [9.75, 10.83]}}, "by_place": {"about": "r²SCAN's binding at each unlike place that it relaxed, with the charge 0 there and in the perfect crystal.", "columns": ["x from the core's middle (Å)", "y", "the clean site's volume (% over the crystal's)", "nearest atoms", "binding (eV)"], "rows": [[-0.1, 0.2, 21.8, "a central Si with 2 C at 1.78–1.79 Å", 11.68], [-0.1, -0.7, 26.0, "1 C + 2 Si at 0.62–1.49 Å from the defect's middle", 11.3]]}, "structures_in_r²SCAN": {"about": "Of the main states. Atoms are given in Å from the middle of the defect, with z along the line, and at the core y normal to {1-100}. The crystal's nearest neighbours are 1.89 Å apart. An interstitial's clean site is the six nearest atoms of the clean cell.", "clean_core": {"period_ang": 10.08, "in_10.08_ang_of_line": {"rings_of_3_4_5_or_7_atoms": {"4": 1, "5": 2, "7": 2}, "atoms_without_their_four_usual_neighbours": {"C bonded to 1 C and 3 Si": 2, "C bonded to 3 Si": 3, "Si bonded to 3 C": 3, "Si bonded to 3 C and 1 Si": 2}}, "shortest_and_longest_bonds_ang": {"Si–C": [1.74, 2.07], "Si–Si": [2.21, 2.21], "C–C": [1.63, 1.63]}, "least_and_greatest_bond_angle_deg": [81, 135]}, "at_the_core": {"ang_from_the_core's_middle": 0.2, "side": "level with its middle", "clean_site's_Voronoi_volume_percent_over_the_crystal's": 21.8, "electron's_potential_energy_at_the_clean_site_over_the_far_atoms'_eV": 0.07, "nearest_atoms": "a central Si with 2 C at 1.78–1.79 Å", "host_atoms_that_moved_over_0.3_bonds": 0, "moment_added_to_the_cell_muB": 0.0, "atoms": ["Si 0.00 0.00 0.00", "C 1.32 -1.19 0.00", "C 0.39 1.75 -0.02", "Si -2.11 -0.08 0.70", "Si 1.21 -0.97 -1.90", "Si 0.42 1.61 -1.90", "Si -1.06 2.62 0.65", "C -2.47 1.63 0.02", "Si 2.90 -0.28 0.63", "Si 0.72 -2.91 0.66", "C -1.92 -0.10 -2.47", "C -1.92 -0.24 2.56", "Si 1.89 2.52 0.63", "Si -0.67 0.92 3.17"]}, "in_the_perfect_crystal": {"nearest_atoms": "a central Si with 3 C + 3 Si at 1.85–2.31 Å", "host_atoms_that_moved_over_0.3_bonds": 1, "moment_added_to_the_cell_muB": 0.0, "charge_correction_eV": 0.33, "atoms": ["Si 0.00 0.00 0.00", "C 1.52 -0.88 0.59", "C -1.52 -0.88 0.59", "C 0.00 1.76 0.59", "Si 1.55 -0.90 -1.45", "Si -1.55 -0.90 -1.45", "Si 0.00 1.79 -1.45", "Si 1.69 0.98 1.32", "Si 0.00 -1.96 1.32", "Si -1.70 0.98 1.32", "C -1.59 0.92 -2.01", "C 1.59 0.92 -2.01", "C 0.00 -1.84 -2.01"]}}, "notes_on_the_results": {"doubts": ["In r²SCAN the clean cell would itself take up charge at that Fermi level, so the neutral line isn't the true reference there.", "The cell's two cores are bonded differently, and the defect's has more dangling bonds than the other, so a better rebuilt core would probably bind less."]}, "run_times": ["r²SCAN relaxation of the host alone in the dipole's cell, with a search for lower electronic states, in our DFT code (480 atoms): 604 s on 16 vCPUs (AMD EPYC).", "a search of a defect's sites and shapes, with the learned potential PET-MAD, 2 runs (480 atoms): 491 to 739 s each on 16 vCPUs (AMD EPYC).", "r²SCAN relaxation of the defect in the dipole's cell, with a search for lower electronic states, in our DFT code, 12 runs (481 atoms): 16 to 32 s each on one H100.", "relaxations with a learned potential, and not DFT, 17 runs (481 atoms): 6 to 25 s each on one shared H100.", "HSE06 single point of the defect in the dipole's cell, with a search for lower electronic states, in our DFT code, 3 runs (481 atoms): 23 to 26 s each on one H100.", "HSE06 single point of the host alone in the dipole's cell, with a search for lower electronic states, in our DFT code (480 atoms): 24 s on one H200.", "r²SCAN relaxation of carriers that the clean core traps, in the dipole's cell, with a search for lower electronic states, in our DFT code, 13 runs (480 atoms): 650 to 3,974 s each on 16 vCPUs (AMD EPYC, Intel Xeon).", "HSE06 single point of carriers that the clean core traps, in the dipole's cell, with a search for lower electronic states, in our DFT code, 2 runs (480 atoms): 26 to 27 s each on one H200.", "HSE06 single point of carriers that the clean core traps, in the dipole's cell, with a search for lower electronic states, in our DFT code, 4 runs (480 atoms): 965 to 1,802 s each on 16 vCPUs (AMD EPYC, AMD EPYC 9755, Intel Xeon).", "r²SCAN relaxation of the host after the guest has left, in the dipole's cell, with a search for lower electronic states, in our DFT code (480 atoms): 831 s on 16 vCPUs (Intel Xeon).", "dielectric-dependent r²SCAN hybrid single point of the defect in the dipole's cell, with a search for lower electronic states, in our DFT code (481 atoms): 29 s on one H100.", "dielectric-dependent r²SCAN hybrid single point of the host alone in the dipole's cell, with a search for lower electronic states, in our DFT code (480 atoms): 31 s on one H200.", "r²SCAN relaxation of the host alone in the perfect supercell, with a search for lower electronic states, in our DFT code (480 atoms): 204 s on 16 vCPUs (AMD EPYC).", "r²SCAN relaxation of the defect in the perfect supercell, with a search for lower electronic states, in our DFT code, 29 runs (481 atoms): 15 to 80 s each on one H100.", "HSE06 single point of the defect in the perfect supercell, with a search for lower electronic states, in our DFT code, 4 runs (481 atoms): 23 s each on one H100.", "HSE06 single point of the host alone in the perfect supercell, with a search for lower electronic states, in our DFT code (480 atoms): 27 s on one H100.", "dielectric-dependent r²SCAN hybrid single point of the defect in the perfect supercell, with a search for lower electronic states, in our DFT code (481 atoms): 30 s on one H100.", "dielectric-dependent r²SCAN hybrid single point of the host alone in the perfect supercell, with a search for lower electronic states, in our DFT code (480 atoms): 33 s on one H100."]}